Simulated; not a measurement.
{"formula": "CaY2ScAs4", "space_group": "P2/m", "property": "plasma frequency and Fermi velocity", "method": {"name": "r²SCAN", "program": "The DFT code and BoltzTraP2 26.3.1", "known_error": "In our tests on 28 metals, its plasma frequencies missed the measured ones by 13% in the median and were mostly too high, most of all in the magnets Fe and FeSn, at 1.7 and 2.6 times the measured."}, "notes": ["BoltzTraP2 interpolated the bands from 298 irreducible k-points. The sums over the Fermi surface are at 300 K, without spin–orbit coupling. The plasma frequency is Drude's, unscreened. All electrons are taken to have one mean free path λ, which isn't calculated. Correlations that make electrons heavier are left out."], "values": {"plasma_frequency_eV": 3.05, "rms_fermi_velocity_1e5_m_per_s": 4.99, "resistivity_times_mean_free_path_1e-16_ohm_m2": 28.3, "lowest_plasma_frequency_eV": 2.87, "highest_plasma_frequency_eV": 3.19, "resistivity_times_mean_free_path_along_best_axis_1e-16_ohm_m2": 26.3, "resistivity_times_mean_free_path_along_worst_axis_1e-16_ohm_m2": 31.2}, "structure": {"cell": {"a": 7.03, "b": 4.078, "c": 7.103, "beta": 109.48}, "sites": [["Ca", "1a", 0, 0, 0], ["Y", "1e", 0.5, 0.5, 0], ["Y", "1g", 0.5, 0, 0.5], ["Sc", "1f", 0, 0.5, 0.5], ["As", "2m", 0.2418, 0, 0.7377], ["As", "2n", 0.2495, 0.5, 0.2608]], "relaxed_in": "r²SCAN", "starting_structure": "a calculated one from the Alexandria database"}, "ground_state": {"method": "r²SCAN", "program": "dft", "energy_above_hull_meV_per_atom": 87, "magnetic_order": "none"}, "notes_on_the_results": {"notes": ["The plasma frequency is 3.19 eV along b, 3.09 at 3° from a and 2.87 at 3° from the normal to the ab plane, with a root mean square of 3.05. On their own k-mesh, these sums have 0.34 states per eV and atom at the Fermi level.", "The resistivity times λ is 26.3 × 10⁻¹⁶ Ω m² along b, 27.7 normal to the bc plane and 31.2 along c, with a harmonic mean of 28.3."]}, "run_times": {"this_property": ["r²SCAN single point with band energies, 3 runs (8 atoms, 240 k-points): from 17 s (bands at 113 k-points) to 18 s (bands at 320 k-points) on 16 vCPUs (Intel Xeon), summing to 52 s.", "BoltzTraP2, band interpolation and Boltzmann transport, 2 runs (8 atoms, 5 bands): 4 s (113 irreducible k-points) and 4 s (298 irreducible k-points) on 4 vCPUs (Intel Xeon).", "Together these used 14 vCPU-minutes."]}}